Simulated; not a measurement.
{"series": "Wet etching of SiH(SiH₃)F–H, with 3 further water molecules", "what_changes": "the etchant", "about": "These values are gathered from the members' own records, and the series may have further members that aren't given here. A pair of members is compared in the methods that have both. The methods disagree on it if two put it in opposite orders, each by more than any stated margin, and it's otherwise too close to tell if one is within that margin. Signs are counted likewise. A percentage is null where the mean size is within the margin. Agreement between methods doesn't show that they're right.", "quantities": [{"quantity": "the free-energy barrier at 25 °C, in kJ/mol, as the largest rise from the separate reactants, their complex or an intermediate", "methods_and_checks": ["Each cluster is a free molecule, whose name gives the bond that breaks after a dash, or as atoms 1 and 2 of its SMILES, and one step's rate isn't a film's etch rate. The functionals' values are def2-TZVPD single points by PySCF 2.15.1, in SMD water unless another continuum is named, on B3LYP-D4's structures, which a learned potential proposed, and with B3LYP-D4's vibrations. Any CCSD(T) is Psi4 1.11's DLPNO, with MP2's correction to the basis limit and ωB97M-V's solvation. The separate reactants are the cluster alone, and the etchant with its waters, each at 1 mol/L but for water, which is pure. Every method's barrier is along the path whose top is the lowest found by ωB97M-V, though it may start from a minimum beside that path, and every method's highest free energy is on that same path, which needn't be the lowest by the other methods. These calculations missed their check against measurements. ωB97M-V's barriers are 13 kJ/mol (17%) off on average for molecules in water, and order 49 of 53 clearly different pairs rightly, but its differences are about as far off as the measured ones are large. Against films' etch rates it's 27 kJ/mol (30%) off for Si, Ge and their compounds, and 44 (54%) too low for metals' oxides. It orders only 24 of 35 clear pairs of films rightly, and wrongly makes nitride faster than silica in dilute HF, and Ge slower than Si in H₂O₂.", {"for": ["OH⁻"], "about": "Water's own path also runs in such a bath, so a barrier above water's doesn't mean that this etchant slows the step."}, {"for": ["H₂O₂, as an oxidant", "HO₂⁻, as an oxidant", "peracetic acid, as an oxidant"], "about": "In our oxidations by peroxides, ωB97M-V is on average 14 kJ/mol (about 12% of the barrier) above CCSD(T) at 100 highest saddles whose O–O is over 1.7 Å, by up to 49, but on average level with it at 292 shorter ones. So a barrier with a long O–O is probably too high, and its choice between two mechanisms with unlike O–O lengths is unreliable."}, {"for": ["H₂O₂, as an oxidant", "HO₂⁻, as an oxidant", "peracetic acid, as an oxidant"], "about": "The products' complex is the lowest oxidised form that was found, which may lie further steps beyond the last saddle."}], "members": [{"member": "water", "note": "Associative.", "ωB97M-V": 72.9, "PBE0-D3(BJ)": 60.6, "r²SCAN-D4": 53.1, "LC-ωPBE-D3(BJ)": 71.4, "CCSD(T)": 84.2, "ωB97M-V in C-PCM": 78.7}, {"member": "OH⁻", "note": "Associative. Its record lists a doubt.", "ωB97M-V": 42.2, "PBE0-D3(BJ)": 32.6, "r²SCAN-D4": 30.2, "LC-ωPBE-D3(BJ)": 43.0, "CCSD(T)": 43.9, "ωB97M-V in C-PCM": 45.5}, {"member": "HF", "note": "Associative.", "ωB97M-V": 58.3, "PBE0-D3(BJ)": 51.4, "r²SCAN-D4": 39.8, "LC-ωPBE-D3(BJ)": 61.6, "CCSD(T)": 66.9, "ωB97M-V in C-PCM": 65.7}, {"member": "F⁻", "note": "Associative.", "ωB97M-V": 92.0, "PBE0-D3(BJ)": 83.9, "r²SCAN-D4": 70.0, "LC-ωPBE-D3(BJ)": 97.9, "CCSD(T)": 98.9, "ωB97M-V in C-PCM": 93.1}, {"member": "HF₂⁻", "note": "Associative.", "ωB97M-V": 61.9, "PBE0-D3(BJ)": 58.1, "r²SCAN-D4": 45.5, "LC-ωPBE-D3(BJ)": 67.3, "CCSD(T)": 73.4, "ωB97M-V in C-PCM": 60.4}, {"member": "H₂O₂, as an oxidant", "note": "Oxidation in several steps.", "ωB97M-V": 112.2, "PBE0-D3(BJ)": 90.4, "r²SCAN-D4": 51.3, "LC-ωPBE-D3(BJ)": 130.6, "CCSD(T)": 110.6, "ωB97M-V in C-PCM": 120.8}, {"member": "HO₂⁻, as an oxidant", "note": "Oxidation in several steps.", "ωB97M-V": 72.3, "PBE0-D3(BJ)": 49.4, "r²SCAN-D4": 30.2, "LC-ωPBE-D3(BJ)": 90.4, "CCSD(T)": 49.3, "ωB97M-V in C-PCM": 78.1}, {"member": "peracetic acid, as an oxidant", "note": "Oxidation in several steps.", "ωB97M-V": 85.8, "PBE0-D3(BJ)": 69.5, "r²SCAN-D4": 39.1, "LC-ωPBE-D3(BJ)": 100.1, "ωB97M-V in C-PCM": 95.1}], "agreement": {"margin": 4.0, "all methods": {"on_each_member's_sign": {"agree": 8, "disagree": 0}, "on_each_pair's_order": {"agree": 16, "disagree": 7, "too_close_to_tell": 5}}, "PBE0-D3(BJ) against ωB97M-V": {"on_each_member's_sign": {"agree": 8, "disagree": 0}, "on_each_pair's_order": {"agree": 23, "disagree": 1, "too_close_to_tell": 4}, "mean_difference": -12.7, "mean_absolute_difference_as_percent_of_the_mean_size": 17.0, "mean_absolute_difference_in_changes_between_members_as_percent_of_their_mean_size": 32.2}, "r²SCAN-D4 against ωB97M-V": {"on_each_member's_sign": {"agree": 8, "disagree": 0}, "on_each_pair's_order": {"agree": 18, "disagree": 5, "too_close_to_tell": 5}, "mean_difference": -29.8, "mean_absolute_difference_as_percent_of_the_mean_size": 39.9, "mean_absolute_difference_in_changes_between_members_as_percent_of_their_mean_size": 77.6}, "LC-ωPBE-D3(BJ) against ωB97M-V": {"on_each_member's_sign": {"agree": 8, "disagree": 0}, "on_each_pair's_order": {"agree": 25, "disagree": 0, "too_close_to_tell": 3}, "mean_difference": 8.09, "mean_absolute_difference_as_percent_of_the_mean_size": 11.3, "mean_absolute_difference_in_changes_between_members_as_percent_of_their_mean_size": 35.5}, "ωB97M-V in C-PCM against ωB97M-V": {"on_each_member's_sign": {"agree": 8, "disagree": 0}, "on_each_pair's_order": {"agree": 25, "disagree": 0, "too_close_to_tell": 3}, "mean_difference": 4.97, "mean_absolute_difference_as_percent_of_the_mean_size": 7.2, "mean_absolute_difference_in_changes_between_members_as_percent_of_their_mean_size": 17.2}, "CCSD(T) against ωB97M-V": {"on_each_member's_sign": {"agree": 7, "disagree": 0}, "on_each_pair's_order": {"agree": 17, "disagree": 2, "too_close_to_tell": 2}, "mean_difference": 2.2, "mean_absolute_difference_as_percent_of_the_mean_size": 12.6, "mean_absolute_difference_in_changes_between_members_as_percent_of_their_mean_size": 47.2}}}, {"quantity": "the path's highest free energy above the separate reactants at 25 °C, in kJ/mol", "methods_and_checks": ["Each cluster is a free molecule, whose name gives the bond that breaks after a dash, or as atoms 1 and 2 of its SMILES, and one step's rate isn't a film's etch rate. The functionals' values are def2-TZVPD single points by PySCF 2.15.1, in SMD water unless another continuum is named, on B3LYP-D4's structures, which a learned potential proposed, and with B3LYP-D4's vibrations. Any CCSD(T) is Psi4 1.11's DLPNO, with MP2's correction to the basis limit and ωB97M-V's solvation. The separate reactants are the cluster alone, and the etchant with its waters, each at 1 mol/L but for water, which is pure. Every method's barrier is along the path whose top is the lowest found by ωB97M-V, though it may start from a minimum beside that path, and every method's highest free energy is on that same path, which needn't be the lowest by the other methods. These calculations missed their check against measurements. ωB97M-V's barriers are 13 kJ/mol (17%) off on average for molecules in water, and order 49 of 53 clearly different pairs rightly, but its differences are about as far off as the measured ones are large. Against films' etch rates it's 27 kJ/mol (30%) off for Si, Ge and their compounds, and 44 (54%) too low for metals' oxides. It orders only 24 of 35 clear pairs of films rightly, and wrongly makes nitride faster than silica in dilute HF, and Ge slower than Si in H₂O₂.", {"for": ["OH⁻"], "about": "Water's own path also runs in such a bath, so a barrier above water's doesn't mean that this etchant slows the step."}, {"for": ["H₂O₂, as an oxidant", "HO₂⁻, as an oxidant", "peracetic acid, as an oxidant"], "about": "In our oxidations by peroxides, ωB97M-V is on average 14 kJ/mol (about 12% of the barrier) above CCSD(T) at 100 highest saddles whose O–O is over 1.7 Å, by up to 49, but on average level with it at 292 shorter ones. So a barrier with a long O–O is probably too high, and its choice between two mechanisms with unlike O–O lengths is unreliable."}, {"for": ["H₂O₂, as an oxidant", "HO₂⁻, as an oxidant", "peracetic acid, as an oxidant"], "about": "The products' complex is the lowest oxidised form that was found, which may lie further steps beyond the last saddle."}], "members": [{"member": "water", "ωB97M-V": 72.9, "PBE0-D3(BJ)": 60.6, "r²SCAN-D4": 53.1, "LC-ωPBE-D3(BJ)": 71.4, "CCSD(T)": 84.2, "ωB97M-V in C-PCM": 78.7}, {"member": "OH⁻", "ωB97M-V": 29.1, "PBE0-D3(BJ)": 30.0, "r²SCAN-D4": 28.4, "LC-ωPBE-D3(BJ)": 30.4, "CCSD(T)": 31.6, "ωB97M-V in C-PCM": 33.9}, {"member": "HF", "ωB97M-V": 58.3, "PBE0-D3(BJ)": 51.4, "r²SCAN-D4": 39.8, "LC-ωPBE-D3(BJ)": 61.6, "CCSD(T)": 66.9, "ωB97M-V in C-PCM": 65.7}, {"member": "F⁻", "ωB97M-V": 91.0, "PBE0-D3(BJ)": 83.9, "r²SCAN-D4": 70.0, "LC-ωPBE-D3(BJ)": 97.9, "CCSD(T)": 98.9, "ωB97M-V in C-PCM": 87.9}, {"member": "HF₂⁻", "ωB97M-V": 61.9, "PBE0-D3(BJ)": 58.1, "r²SCAN-D4": 45.5, "LC-ωPBE-D3(BJ)": 67.3, "CCSD(T)": 73.4, "ωB97M-V in C-PCM": 60.4}, {"member": "H₂O₂, as an oxidant", "ωB97M-V": 112.2, "PBE0-D3(BJ)": 90.4, "r²SCAN-D4": 51.3, "LC-ωPBE-D3(BJ)": 130.6, "CCSD(T)": 110.6, "ωB97M-V in C-PCM": 120.8}, {"member": "HO₂⁻, as an oxidant", "ωB97M-V": 52.2, "PBE0-D3(BJ)": 36.0, "r²SCAN-D4": 30.2, "LC-ωPBE-D3(BJ)": 76.2, "CCSD(T)": 38.5, "ωB97M-V in C-PCM": 48.8}, {"member": "peracetic acid, as an oxidant", "ωB97M-V": 85.8, "PBE0-D3(BJ)": 69.5, "r²SCAN-D4": 39.1, "LC-ωPBE-D3(BJ)": 100.1, "ωB97M-V in C-PCM": 95.1}], "agreement": {"margin": 4.0, "all methods": {"on_each_member's_sign": {"agree": 8, "disagree": 0}, "on_each_pair's_order": {"agree": 16, "disagree": 8, "too_close_to_tell": 4}}, "PBE0-D3(BJ) against ωB97M-V": {"on_each_member's_sign": {"agree": 8, "disagree": 0}, "on_each_pair's_order": {"agree": 26, "disagree": 0, "too_close_to_tell": 2}, "mean_difference": -10.4, "mean_absolute_difference_as_percent_of_the_mean_size": 15.1, "mean_absolute_difference_in_changes_between_members_as_percent_of_their_mean_size": 29.3}, "r²SCAN-D4 against ωB97M-V": {"on_each_member's_sign": {"agree": 8, "disagree": 0}, "on_each_pair's_order": {"agree": 21, "disagree": 3, "too_close_to_tell": 4}, "mean_difference": -25.8, "mean_absolute_difference_as_percent_of_the_mean_size": 36.6, "mean_absolute_difference_in_changes_between_members_as_percent_of_their_mean_size": 67.3}, "LC-ωPBE-D3(BJ) against ωB97M-V": {"on_each_member's_sign": {"agree": 8, "disagree": 0}, "on_each_pair's_order": {"agree": 23, "disagree": 3, "too_close_to_tell": 2}, "mean_difference": 9.01, "mean_absolute_difference_as_percent_of_the_mean_size": 13.3, "mean_absolute_difference_in_changes_between_members_as_percent_of_their_mean_size": 34.3}, "ωB97M-V in C-PCM against ωB97M-V": {"on_each_member's_sign": {"agree": 8, "disagree": 0}, "on_each_pair's_order": {"agree": 26, "disagree": 1, "too_close_to_tell": 1}, "mean_difference": 3.49, "mean_absolute_difference_as_percent_of_the_mean_size": 7.8, "mean_absolute_difference_in_changes_between_members_as_percent_of_their_mean_size": 20.1}, "CCSD(T) against ωB97M-V": {"on_each_member's_sign": {"agree": 7, "disagree": 0}, "on_each_pair's_order": {"agree": 20, "disagree": 0, "too_close_to_tell": 1}, "mean_difference": 3.79, "mean_absolute_difference_as_percent_of_the_mean_size": 12.0, "mean_absolute_difference_in_changes_between_members_as_percent_of_their_mean_size": 31.5}}}, {"quantity": "the free energy of the whole reaction with the neutral reagent, between separate molecules with no explicit water at 25 °C, in kJ/mol", "methods_and_checks": ["Each cluster is a free molecule, whose name gives the bond that breaks after a dash, or as atoms 1 and 2 of its SMILES, and one step's rate isn't a film's etch rate. The functionals' values are def2-TZVPD single points by PySCF 2.15.1, in SMD water unless another continuum is named, on B3LYP-D4's structures, which a learned potential proposed, and with B3LYP-D4's vibrations. Any CCSD(T) is Psi4 1.11's DLPNO, with MP2's correction to the basis limit and ωB97M-V's solvation. The separate reactants are the cluster alone, and the etchant with its waters, each at 1 mol/L but for water, which is pure.", "Against eight measured equilibria, ωB97M-V's net reactions are 28 kJ/mol (109%) too favourable for the four in which HF replaces a borate's OH, and 6 (47%) off on average for the rest.", {"for": ["HF"], "about": "Against the NBS tables (Wagman et al., J. Phys. Chem. Ref. Data 11, Suppl. 2, 1982), ωB97M-V in SMD hydrates a lone HF 14 kJ/mol (43%) too weakly, and a water 4 kJ/mol (16%) too strongly, which by itself makes the side with HF too high."}], "members": [{"member": "water", "ωB97M-V": -80.9, "PBE0-D3(BJ)": -73.8, "r²SCAN-D4": -86.4, "LC-ωPBE-D3(BJ)": -76.8, "CCSD(T)": -79.5, "ωB97M-V in C-PCM": -88.4}, {"member": "HF", "ωB97M-V": -108.3, "PBE0-D3(BJ)": -98.9, "r²SCAN-D4": -114.7, "LC-ωPBE-D3(BJ)": -102.4, "CCSD(T)": -107.3, "ωB97M-V in C-PCM": -113.0}, {"member": "H₂O₂, as an oxidant", "ωB97M-V": -438.5, "PBE0-D3(BJ)": -432.0, "r²SCAN-D4": -435.6, "LC-ωPBE-D3(BJ)": -438.8, "CCSD(T)": -449.8, "ωB97M-V in C-PCM": -436.0}, {"member": "peracetic acid, as an oxidant", "ωB97M-V": -441.8, "PBE0-D3(BJ)": -433.0, "r²SCAN-D4": -429.4, "LC-ωPBE-D3(BJ)": -443.2, "CCSD(T)": -450.4, "ωB97M-V in C-PCM": -437.4}], "agreement": {"margin": 4.0, "all methods": {"on_each_member's_sign": {"agree": 4, "disagree": 0}, "on_each_pair's_order": {"agree": 5, "disagree": 1}}, "PBE0-D3(BJ) against ωB97M-V": {"on_each_member's_sign": {"agree": 4, "disagree": 0}, "on_each_pair's_order": {"agree": 5, "disagree": 0, "too_close_to_tell": 1}, "mean_difference": 7.95, "mean_absolute_difference_as_percent_of_the_mean_size": 3.0, "mean_absolute_difference_in_changes_between_members_as_percent_of_their_mean_size": 0.7}, "r²SCAN-D4 against ωB97M-V": {"on_each_member's_sign": {"agree": 4, "disagree": 0}, "on_each_pair's_order": {"agree": 5, "disagree": 0, "too_close_to_tell": 1}, "mean_difference": 0.85, "mean_absolute_difference_as_percent_of_the_mean_size": 2.5, "mean_absolute_difference_in_changes_between_members_as_percent_of_their_mean_size": 4.6}, "LC-ωPBE-D3(BJ) against ωB97M-V": {"on_each_member's_sign": {"agree": 4, "disagree": 0}, "on_each_pair's_order": {"agree": 5, "disagree": 0, "too_close_to_tell": 1}, "mean_difference": 2.08, "mean_absolute_difference_as_percent_of_the_mean_size": 1.1, "mean_absolute_difference_in_changes_between_members_as_percent_of_their_mean_size": 1.9}, "CCSD(T) against ωB97M-V": {"on_each_member's_sign": {"agree": 4, "disagree": 0}, "on_each_pair's_order": {"agree": 5, "disagree": 0, "too_close_to_tell": 1}, "mean_difference": -4.37, "mean_absolute_difference_as_percent_of_the_mean_size": 2.1, "mean_absolute_difference_in_changes_between_members_as_percent_of_their_mean_size": 3.4}, "ωB97M-V in C-PCM against ωB97M-V": {"on_each_member's_sign": {"agree": 4, "disagree": 0}, "on_each_pair's_order": {"agree": 5, "disagree": 0, "too_close_to_tell": 1}, "mean_difference": -1.32, "mean_absolute_difference_as_percent_of_the_mean_size": 1.8, "mean_absolute_difference_in_changes_between_members_as_percent_of_their_mean_size": 3.0}}}]}